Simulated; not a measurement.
{"formula": "ZnCr2S4", "space_group": "Fd-3m", "property": "relaxed structure and ground state", "method": {"name": "LDA", "program": "dft", "in_general": "The crystal is relaxed with density functional theory in a plane-wave PAW code, using LDA, the local density approximation, with spin. DFT starts from a learned potential's guess (PET-MAD or PET-OMat) where that lies near the starting structure, and from the starting structure too where the guess goes far. A few collinear magnetic orders are tried wherever a moment survives, and the relaxation keeps the starting symmetry unless such an order lowers it. All this is at 0 K, for perfectly ordered crystals, without zero-point energy, spin–orbit coupling, a Hubbard U or long-range dispersion forces.", "caveats": ["Its PAW files were made for PBE, and in tests two programs' LDA formation energies typically differed by 0.01 eV per atom, and by 0.02 in oxides."]}, "structure": {"origin_choice": 2, "cell": {"a": 9.73}, "sites": [["Zn", "8a", 0.125, 0.125, 0.125], ["Cr", "16d", 0.5, 0.5, 0.5], ["S", "32e", 0.2597, 0.2597, 0.2597]], "relaxed_in": "LDA", "starting_structure": "a measured one from the Crystallography Open Database", "before_relaxation": {"space_group": "Fd-3m", "origin_choice": 2, "cell": {"a": 9.974}, "sites": [["Zn", "8a", 0.125, 0.125, 0.125], ["Cr", "16d", 0.5, 0.5, 0.5], ["S", "32e", 0.2596, 0.2596, 0.2596]]}}, "values": {"volume_Å3_per_atom": 16.45, "density_g_per_cm3": 4.29, "formation_energy_eV_per_atom": -0.734, "band_gap_eV": 0.11, "least_direct_gap_eV": 0.22, "magnetic_order": "antiferromagnetic", "net_spin_moment_μB_per_formula_unit": 0.0, "largest_atomic_spin_moment_μB": 2.4}, "measured": ["Measured at an unlisted temperature: a = 9.974 Å (Wittlinger et al., Physics and Chemistry of Minerals, 1997; COD 9006521). The relaxed volume is 7.2% smaller. In the measured cell, the relaxed fractional coordinates put every atom within 0.01 Å of its measured place."], "notes_on_the_results": {"notes": ["Relaxed ZnCr₂S₄: space group Fd-3m, 14 atoms in the primitive cell, 16.45 Å³ per atom, 4.29 g/cm³", "Neighbours: Zn has 4 S at 2.27 Å [ZnS₄ tetrahedron]. Cr has 6 S at 2.34 Å [CrS₆ octahedron, angles 85 to 95°]. S has 1 Zn at 2.27 Å and 3 Cr at 2.34 Å. The shortest Cr–Cr distance is 3.44 Å.", "Formation energy: −0.734 eV per atom, from hcp Zn (space group P6_3/mmc), bcc Cr (space group Im-3m) and orthorhombic S₈ (space group Fddd).", "Magnetism: antiferromagnetic, with no net moment. Spins are opposed in 1/3 of the Cr–Cr pairs at 3.44 Å. The spins form (100) layers 2.4 Å apart, two up and two down. The moments within atomic spheres, whose radii are about 0.4 of each atom's shortest bond and so grow with it, are Cr ±2.40; S ±0.04 and 0.00 μB.", "This is the lowest state found from six collinear starts. On the structure relaxed from parallel spins, rougher runs with fewer k-points give the states these energies in meV per Cr, by the share of Cr–Cr pairs that are opposed: this order (1/3 at 3.45 Å and 2/3 at 5.98 Å), −30; 2/3 at 3.45 Å and 1/3 at 5.98 Å, −28; 2/3 at 3.45 Å and 2/3 at 5.98 Å, −8.6; half at 3.45 Å and half at 5.98 Å, −6.1; parallel, 0. With each relaxed and with the full k-points, this state lies 46 meV per Cr below parallel spins. The list leaves out the state without moments, which lies at +738.", "This order strains the crystal by up to 0.6% and shifts atoms by up to 0.05 Å, which is averaged out in the structure above. Before that averaging, Cr has 6 S at 2.32 to 2.37 Å.", "Band gap (LDA): 0.11 eV, indirect. The least direct gap is 0.22 eV. That is in the zone of the magnetic cell, which is twice as large as the crystal's primitive cell and folds its bands."]}, "run_times": {"this_calculation": ["LDA single point, 7 runs (14 atoms): from 4 s (5×5×5 k-mesh, light settings) to 9 s (7×7×7 k-mesh, spin-polarised) on 4 vCPUs (AMD EPYC), summing to 46 s.", "LDA single point, 5 runs (28 atoms, spin-polarised): from 10 s (108 k-points, light settings) to 17 s (245 k-points) on 16 vCPUs, summing to 61 s.", "LDA relaxation, 3 runs (spin-polarised): from 6 s (14 atoms, 6×6×6 k-mesh, 5 steps) to 58 s (28 atoms, 96 k-points, 6 steps) on 16 vCPUs, summing to 79 s.", "LDA single point with band energies, 2 runs (28 atoms, 96 k-points, spin-polarised): 15 s (bands at 6 k-points) and 40 s (bands at 40 k-points) on 16 vCPUs.", "Together these used 55 vCPU-minutes."]}}